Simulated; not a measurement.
{"title": "A matched pair for the selective deposition of Ru: Ru(tmm)(CO)₃, with pyridine as the inhibitor, on Ru(0001) and on AlN", "precursor": "Ru(tmm)(CO)₃ [tricarbonyl(trimethylenemethane)ruthenium]", "inhibitor": "pyridine", "co-reactant": "H₂ [hydrogen]", "series": ["Selective deposition: Ru(tmm)(CO)₃ [tricarbonyl(trimethylenemethane)ruthenium], after each inhibitor, on two surfaces. The first is bare Ru(0001), and the second is AlN(0001), with NH₂ on three in four of the top Al atoms and NH₃ on the rest", "Selective deposition: Ru(tmm)(CO)₃ [tricarbonyl(trimethylenemethane)ruthenium], after pyridine, on two surfaces. The first is bare Ru(0001), and the second is each member in turn"], "method": "Plane-wave PAW DFT, on periodic slabs. Learned potentials quenched any glass and proposed the poses and paths, and r²SCAN+rVV10 refined the lowest, so it gives the structures, bond lengths and charges. The other functionals' energies are single points on those structures, with hybrids only where the slab has a gap. A lower pose or path may exist, and only a few sorts of first reaction were searched. On a layer those were up to three sorts at what is left of the surface, and one attack on the inhibitor.", "known_errors": "Such calculations failed our test of whether they predict a measured selectivity. A kinetic rule, which we fixed beforehand, turned their energies into a call of growth on one surface, on the other, or with no selectivity. It was right for 22 of 50 published cases (44%), where always saying “no selectivity” is right for 25. Of the 25 selective cases it got 6 and had 3 backwards, and it called 9 of the other 25 selective. Where all the functionals agreed it was right for 19 of 38. On 24 further cases it got 11, as does that same guess. This tests the slabs, the energies and that rule together, and says nothing of any one energy's accuracy. The simpler comparisons of rates that are given here weren't tested themselves, and neither they nor the methods' agreement should be read as a forecast of whether or where a film grows. Each surface is one small, ideal patch, which is taken to stay as it is. A rate is that of the most reactive site that was found, however scarce, so a face with few such sites can seem as reactive as one with many. Steps, grain boundaries, dirt, later reactions, the precursor's decomposition in the gas and the growth of nuclei are left out, so a ratio of first steps' rates isn't a film's selectivity. This method's transition states missed our check against measurements: r²SCAN+rVV10 put 18 of 19, mostly of small molecules on silicon and metals, lower against the gas than experiments do, and was off by 0.38 eV on average (76% of their mean size, or 3.7 decades in a rate at 250 °C), and rev-vdW-DF2 by 0.30 eV (59%). A second check judged r²SCAN+rVV10's mean errors by pass marks that we fixed beforehand. Its measurements are mostly of small molecules, and its desorptions mostly of weakly bound ones, near 200 K. The 55 free-energy barriers to desorption from metals were 22% off, mostly too high, which passes, but is no better than guessing one value for all (rev-vdW-DF2 was 30% off, mostly too low, and misses). Without Au and Ag r²SCAN+rVV10's error is 32%, which would miss. The 31 on bare oxides and graphite were 18% off, which passes (rev-vdW-DF2 was 29% off, and misses). The 20 prefactors of desorption were 1.5 decades off, mostly too high, which only just passes, but is no better than guessing one value for all. The 16 free-energy barriers to a first reaction on metals were 26% off, mostly too low, which misses (rev-vdW-DF2 was 26% off, mostly too low, and misses). The 14 free-energy barriers to a layer's decomposition on metals were 51% off, mostly too high, which misses, and is no better than guessing one value for all (rev-vdW-DF2 was 50% off, and misses). The worst was four times too high, in a perfect layer that left its fragments no free site, and 3 more layers gave no value. The 10 chances that a precursor reacts at a collision were 4.2 decades off, too high in 8, which misses, and is no better than guessing one value for all (rev-vdW-DF2 was 4.0 decades off, too high in 8, and misses). About half of those references are our estimates from the dose that saturates a face, whereas the calculation is for its best site. The 12 chances that H₂ or CH₄ reacts at a collision with a metal were 1.6 decades off, too high in 12, which passes (rev-vdW-DF2 was 1.0 decades off, too high in 10, and passes). The 43 full layers' densities were 27% off, which misses. On metals the outcome was right for 42 of 43 molecules that react on heating, and 18 of 27 that leave whole, which misses. Another 5 of its slowest cases hadn't ended. No rate was checked for a precursor of Mo, Ru or Hf, on a native oxide, or for any precursor on a layer.", "definitions": "Energies are electronic ones, in eV, with no zero-point term. A binding energy, a top and a reaction energy count from the surface and the molecule apart, and are negative where they lie lower. A reaction's top is its highest saddle, or what stands in for one, and its products may lie higher still. Its barrier is that top above the whole molecule's bound state, as it's given. No barrier was searched between that state and the gas or a path's start, so the desorption barrier is taken as the binding's size. A reaction's values are those of the site where its path was followed, and its product may lie lower at another. A table of the fastest reaction's rates takes each method's own fastest at each temperature. But on a layer each reaction's way in from the gas was followed too, and gives the top where it's the harder step. A layer's loss counts from the intact layer, with any co-reactant apart. It's that of one of the better-held molecules, so a weaker one may go sooner, and the last ones later. A method that has no value for it is given r²SCAN+rVV10's in the fates. Those and the uptakes are a freshly dosed layer's, before any co-reactant. A star marks what is bound to the surface, and ·H a molecule or ligand that has taken up a hydrogen.", "rates": {"about": "Rates are by transition-state theory, from each named method's energies on r²SCAN+rVV10's structures, with a value for each temperature. The spread is the range of the methods' logarithms. rev-vdW-DF2 and optB88-vdW are close kin, so their agreement shows little. Gases are ideal, with their translation, rigid rotation, symmetry number and spin. Calculated vibrations are r²SCAN+rVV10's harmonic ones, of the whole molecule and of the surface's light atoms that it engages. A small imaginary one counts as real, and any under 50 cm⁻¹ is raised to that. Estimated vibrations come from a rule of ours, which turns a gas's rigid motions into soft vibrations and is fitted to calculated ones, so their prefactors are only typical ones. On 919 calculated states, most of them outside that fit, it misses the free energy's thermal part by 12% on average (about 13-fold in a rate at 280 °C), and by far more with bulky ligands, so it's shifted to match a like calculated state where there is one. For a bulky precursor that is bonded or reacting on an insulator's layer, that shift instead comes from fits of ours to how tightly its structure is held, made on about 4,000 calculated states. With each face left out in turn, they miss those states' thermal part by 5% on average (about threefold in a rate at 250 °C). They're less sure in the most crowded states, and at a top that is no saddle. On a conductor's layer the same fits are used, and are less sure, since they were made on insulators. They're corrected there by half of their mean miss on the clean face, for that precursor or else for others. Every site is taken to cover 0.2 nm², to match the calculated one, to ignore its neighbours and to trap each molecule that strikes it while it's empty. Desorption follows from that by detailed balance. “At once” marks a constant over kT/h, about 10¹³ s⁻¹, where this theory fails and no spread is given. A reaction's rate is how fast an unreacted site is converted for good, if that were its only reaction. A product can fall back until its by-product leaves, or until a further step uses it up, which is assumed to take a second. Only the time that a site spends unreacted is counted, so a rate can exceed that step's. A layer's group that leaves as a molecule counts as lost only once it's in the gas. An H atom that splits off an arriving molecule on a metal is assumed not to return. The rate includes the wait for a molecule, so it can't exceed the collisions, and methods that all reach that limit may still differ on the barrier. Tunnelling, other conformers and a weakly bound molecule's free gliding are left out, so the spread isn't the whole error. These are single steps on an ideal face, and not rates of growth.", "celsius": [150, 250, 350], "pressures_Pa": {"precursor": 10, "inhibitor": 100, "co-reactant": 100}}, "surfaces": {"Ru(0001)": {"is": "bare Ru(0001)", "work_function_eV": {"r²SCAN+rVV10": 5.15}}, "AlN": {"is": "AlN(0001), with NH₂ on three in four of the top Al atoms and NH₃ on the rest", "note": "The slab is undoped, so the field of the crystal's spontaneous polarisation isn't screened by carriers. Its lowest empty level lies at its back, which narrows its gap and can take an adsorbate's electron.", "slab's_band_edges_from_the_vacuum_eV": {"r²SCAN+rVV10": {"highest_filled": -5.23, "lowest_empty": -2.34}, "HSE06-D3(BJ)": {"highest_filled": -5.87, "lowest_empty": -2.4}}}}, "precursor_on_the_clean_surfaces": {"Ru(0001)": {"cell": "1.01 nm², 64 atoms before the gas, 3×3 k-points and 540 eV", "doubts": ["Some of these results are doubtful; see the notes after them."], "whole_molecule": {"held_by": "10 bonds between its C and the face's Ru, 3 bonds between its Ru and the face's Ru and 1 bond between its O and the face's Ru", "shortest_distances_Å": {"its C to the face's Ru": 2.0, "its Ru to the face's Ru": 2.66, "its O to the face's Ru": 2.19}, "its_most_stretched_bond": "Ru–C, by 61%", "bader_charge_of_the_bound_molecule_e": -1.39, "binding_energy_eV": {"r²SCAN+rVV10": -4.17, "rev-vdW-DF2": -3.54, "optB88-vdW": -3.2, "spread": "0.97 eV (23%)"}, "vibrations": "calculated", "desorption": {"log10_prefactor_per_second_at_250_C": 18.9, "log10_rate_constant_per_second": {"r²SCAN+rVV10": [-32.3, -22.5, -15.8], "rev-vdW-DF2": [-24.7, -16.3, -10.7], "optB88-vdW": [-20.7, -13.1, -8.0], "spread": [11.6, 9.4, 7.8]}}}, "fastest_reaction_by_r²SCAN+rVV10_at_250_C": {"equation": "Ru(tmm)(CO)₃ → C₇H₅O₃Ru* + H*, by C–H scission", "doubts": ["Its top is the highest structure on the lowest way through all that DFT's search calculated, and may be no true saddle.", "Some of these results are doubtful; see the notes after them."], "sort": "scission of one of its C–H bonds", "lengths_at_its_top_Å": {"C–H, parting": 1.57}, "bader_charge_of_the_gas's_atoms_at_its_end_e": -1.74, "reaction_energy_eV": {"r²SCAN+rVV10": -4.55, "rev-vdW-DF2": -3.88, "optB88-vdW": -3.49, "spread": "1.06 eV (23%)"}, "vibrations": "calculated", "log10_prefactor_per_second_at_250_C": 13.1, "notes_on_the_results": {"doubts": ["An approximate top stands in for its transition state, so its rate is rough."]}}, "other_reactions": [{"equation": "Ru(tmm)(CO)₃ → Ru(tmm)(CO)₂* + CO*", "doubts": ["Some of these results are doubtful; see the notes after them."], "r²SCAN+rVV10": {"reaction_energy_eV": -4.26}, "notes_on_the_results": {"doubts": ["At 250 °C its product mostly falls back.", "Its top has no imaginary vibration among the atoms that were moved, so it's very flat, or needs more of the face to move.", "Its reaction energy is that of a lower form of the product, to which no way was calculated."]}}], "notes_on_the_results": {"doubts": ["The bound molecule has a bond far longer than in the gas (Ru–C, by 61%), so it's only loosely called whole. Its binding, and the barriers that count from it, are those of a molecule that has already opened or partly come apart."]}}, "AlN": {"cell": "1.00 nm², 144 atoms before the gas, 1×1 k-points and 540 eV", "whole_molecule": {"held_by": "no bond or hydrogen bond, going by distances", "shortest_distances_Å": {"its O to the face's H": 2.48}, "bader_charge_of_the_bound_molecule_e": -0.02, "binding_energy_eV": {"r²SCAN+rVV10": -0.53, "rev-vdW-DF2": -0.44, "optB88-vdW": -0.63, "HSE06-D3(BJ)": -0.54, "ωB97M-V": -0.55, "spread": "0.19 eV (36%)"}, "vibrations": "calculated", "desorption": {"log10_prefactor_per_second_at_250_C": 16.9, "log10_rate_constant_per_second": {"r²SCAN+rVV10": [11.9, 12.9, "at once"], "rev-vdW-DF2": ["at once", "at once", "at once"], "optB88-vdW": [10.7, 11.9, 12.7], "HSE06-D3(BJ)": [11.8, 12.8, "at once"], "ωB97M-V": [11.6, 12.7, "at once"]}}}, "fastest_reaction_by_r²SCAN+rVV10_at_250_C": {"equation": "Ru(tmm)(CO)₃ → Ru(tmm)(CO)₂* + CO", "doubts": ["Some of these results are doubtful; see the notes after them."], "sort": "loss of its CO to the gas", "lengths_at_its_top_Å": {"Ru–C, parting": 2.12, "Ru–N, forming": 3.34}, "reaction_energy_with_the_by_product_in_the_gas_eV": {"r²SCAN+rVV10": 0.76, "rev-vdW-DF2": 0.86, "optB88-vdW": 0.62, "HSE06-D3(BJ)": 0.68, "ωB97M-V": 0.45, "spread": "0.41 eV (54%)"}, "desorption_barrier_of_the_by_product_eV": {"r²SCAN+rVV10": 0.17, "rev-vdW-DF2": 0.16, "optB88-vdW": 0.23, "HSE06-D3(BJ)": 0.19, "ωB97M-V": 0.18, "spread": "0.07 eV (41%)"}, "vibrations": "calculated", "log10_prefactor_per_second_at_250_C": 13.2, "notes_on_the_results": {"doubts": ["Its saddle is very loose, or another motion's."]}}, "other_reactions": [{"equation": "N–H* + Ru(tmm)(CO)₃ → N–Ru(CO)₃(tmm·H)*", "doubts": ["Some of these results are doubtful; see the notes after them."], "r²SCAN+rVV10": {"reaction_energy_eV": 0.75}, "notes_on_the_results": {"doubts": ["At 250 °C its product mostly falls back.", "Another proposed path, which might be lower, came to nothing in DFT.", "A path with a saddle 0.27 eV lower was passed over, for its poorer product or its other stages.", "Its reaction energy is that of a lower form of the product, to which no way was calculated."]}}]}}, "inhibitor_on_the_clean_surfaces": {"Ru(0001)": {"cell": "1.01 nm², 64 atoms before the gas, 3×3 k-points and 510 eV", "whole_molecule": {"held_by": "1 bond between its N and the face's Ru and 4 bonds between its C and the face's Ru", "shortest_distances_Å": {"its N to the face's Ru": 2.08, "its C to the face's Ru": 2.15}, "its_most_stretched_bond": "C–N, by 4%", "bader_charge_of_the_bound_molecule_e": -0.53, "binding_energy_eV": {"r²SCAN+rVV10": -2.79, "rev-vdW-DF2": -2.39, "optB88-vdW": -2.14, "spread": "0.65 eV (23%)"}, "vibrations": "calculated", "desorption": {"log10_prefactor_per_second_at_250_C": 17.9, "log10_rate_constant_per_second": {"r²SCAN+rVV10": [-15.4, -9.0, -4.7], "rev-vdW-DF2": [-10.6, -5.1, -1.4], "optB88-vdW": [-7.6, -2.7, 0.6], "spread": [7.8, 6.3, 5.3]}}}, "fastest_reaction_by_r²SCAN+rVV10_at_250_C": {"equation": "pyridine → C₅H₄N* + H*, by C–H scission", "doubts": ["Some of these results are doubtful; see the notes after them."], "sort": "scission of one of its C–H bonds", "lengths_at_its_top_Å": {"C–H, parting": 1.62}, "bader_charge_of_the_gas's_atoms_at_its_end_e": -0.96, "reaction_energy_eV": {"r²SCAN+rVV10": -2.65, "rev-vdW-DF2": -2.24, "optB88-vdW": -1.93, "spread": "0.72 eV (27%)"}, "vibrations": "calculated", "log10_prefactor_per_second_at_250_C": 12.8, "notes_on_the_results": {"doubts": ["By r²SCAN+rVV10 at 250 °C its H could return within a second, so its rate holds only if that H is carried off."]}}}, "AlN": {"cell": "1.00 nm², 144 atoms before the gas, 1×1 k-points and 510 eV", "whole_molecule": {"held_by": "no bond or hydrogen bond, going by distances", "shortest_distances_Å": {"its N to the face's H": 2.64}, "bader_charge_of_the_bound_molecule_e": 0.01, "binding_energy_eV": {"r²SCAN+rVV10": -0.53, "rev-vdW-DF2": -0.44, "optB88-vdW": -0.6, "HSE06-D3(BJ)": -0.52, "ωB97M-V": -0.6, "spread": "0.16 eV (30%)"}, "vibrations": "calculated", "desorption": {"log10_prefactor_per_second_at_250_C": 15.8, "log10_rate_constant_per_second": {"r²SCAN+rVV10": [10.8, 11.8, 12.4], "rev-vdW-DF2": [11.8, 12.6, 13.1], "optB88-vdW": [10.0, 11.1, 11.9], "HSE06-D3(BJ)": [10.9, 11.9, 12.5], "ωB97M-V": [9.9, 11.1, 11.8], "spread": [1.9, 1.5, 1.3]}}}, "reactions": "None was found, of the sorts that are searched."}}, "inhibitor_layers": {"Ru(0001)": {"form": "a layer of C₅H₄N from pyridine, held by C–Ru and N–Ru bonds (pyridine → C₅H₄N* + ½ H₂)", "molecules_in_the_cell": 8, "molecules_per_nm2": 5.1, "height_Å": 5.2, "bonds_to_the_face": {"N–Ru": {"for_each_molecule": 1.2, "mean_Å": 2.16}, "C–Ru": {"for_each_molecule": 1.4, "mean_Å": 2.13}}, "share_of_the_face_hidden_from_above": 0.98, "widest_opening_from_above_Å": 0.4, "widest_opening_with_one_missing_Å": 1.7, "energy_of_adding_the_first_eV": {"r²SCAN+rVV10": -1.98, "rev-vdW-DF2": -1.7, "optB88-vdW": -1.46, "spread": "0.52 eV (26%)"}}, "AlN": {"no_layer": "No layer was built, since by r²SCAN+rVV10 the whole molecule leaves within a second even at 100 °C, and no reaction that was found would leave a lasting product within an hour at 1 kPa and up to 400 °C."}}, "precursor_on_a_full_layer": {"Ru(0001)": {"cell": "1.57 nm², with 180 atoms in the slab and its layer, 2×2 k-points and a cutoff of 540 eV", "whole_molecule": {"held_by": "no bond or hydrogen bond, going by distances", "shortest_distances_Å": {"its C to an inhibitor's H": 2.53}, "height_of_its_Ru_above_the_undisturbed_layer's_highest_heavy_atom_Å": 3.6, "bader_charge_of_the_bound_molecule_e": 0.0, "binding_energy_eV": {"r²SCAN+rVV10": -0.44, "rev-vdW-DF2": -0.37, "optB88-vdW": -0.56, "spread": "0.19 eV (43%)"}, "vibrations": "estimated", "desorption": {"log10_rate_constant_per_second": {"r²SCAN+rVV10": ["at once", "at once", "at once"], "rev-vdW-DF2": ["at once", "at once", "at once"], "optB88-vdW": [12.2, "at once", "at once"]}}}}}, "precursor_on_a_layer_with_one_molecule_missing": {"Ru(0001)": {"cell": "1.57 nm², with 170 atoms in the slab and its layer, 2×2 k-points and a cutoff of 540 eV", "whole_molecule": {"held_by": "no bond or hydrogen bond, going by distances", "shortest_distances_Å": {"its O to an inhibitor's H": 2.5}, "height_of_its_Ru_above_the_undisturbed_layer's_highest_heavy_atom_Å": 2.9, "bader_charge_of_the_bound_molecule_e": -0.03, "binding_energy_eV": {"r²SCAN+rVV10": -0.4, "rev-vdW-DF2": -0.25, "optB88-vdW": -0.47, "spread": "0.22 eV (55%)"}, "vibrations": "estimated", "desorption": {"log10_rate_constant_per_second": {"r²SCAN+rVV10": ["at once", "at once", "at once"], "rev-vdW-DF2": ["at once", "at once", "at once"], "optB88-vdW": ["at once", "at once", "at once"]}}}, "notes_on_the_results": {"doubts": ["The search met a form of the layer that lies 0.22 eV below the one that it was given, and its energies count from that."]}}}, "comparison": {"about": "These are calculated steps on ideal slabs, and no forecast of whether or where a film grows, even where the methods agree. A rule that we built on such steps called 22 of 50 published cases of selective deposition rightly (44%), where always saying “no selectivity” gets 25. What follows comes from the same states as the rates above. The precursor's uptake is how often an empty site gains it for at least a second. Where the bound molecule stays that long, every collision is assumed to count, less any that a calculated saddle before that state turns back. Otherwise it's the collisions times the chance of its likeliest reaction that leaves its central atom there. It has a range where a product can fall back or carry that atom off, or where the whole molecule, if it ignored its neighbours, would fill most sites but leaves within a second, as the further step that uses that state up takes a second or no time. Where r²SCAN+rVV10 has a by-product leave within that second, its calculated exit is the further step, and gives no range. By our own criterion the inhibitor stays where a lone molecule takes the layer's form within 100 s at 100 Pa, and then can't return to the gas within a second. A form that loses an H to a metal, or an acidic one to a bare metallic nitride's N or a metal's adsorbed O (whose hop to the metal is assumed), stays instead unless it's over 0.2 eV uphill in free energy, with that H adsorbed or gone as H₂ at 0.1 Pa, and always where we lack the H's energy. The layer is then taken to be complete, unless heat removes one of its molecules, or takes one over the top of a scission on a metal (other than a β hydrogen's), within a second, which may only thin it, and the precursor then has no rate. Nor has it where a form that wouldn't last crosses such a top, or loses one of two fragments other than H, sooner than it returns to the gas. Otherwise, where no form stays the surface is taken to be clean, though a few molecules may still break there, and where only another form does, whose layer wasn't calculated, the precursor has no rate. A layer is full by our own cut-off on what a further molecule gains, and a missing molecule's site is as it was before the inhibitor came. Further bonds, cross-links and reactions of a molecule's leftover ligands are left out, and only a few sorts of loss were searched. A form that has given off a by-product is assumed not to return, though on a hydroxylated oxide it might, by taking a neighbouring OH's proton.", "the_inhibitor's_fate": {"Ru(0001)": {"note": "These leave out its decomposition, which has no calculated rate.", "r²SCAN+rVV10": ["stays unless it decomposes", "stays unless it decomposes", "stays unless it decomposes"], "rev-vdW-DF2": ["stays unless it decomposes", "stays unless it decomposes", "stays unless it decomposes"], "optB88-vdW": ["stays unless it decomposes", "stays unless it decomposes", "stays unless it decomposes"]}, "AlN": {"r²SCAN+rVV10": ["doesn't stay", "doesn't stay", "doesn't stay"], "rev-vdW-DF2": ["doesn't stay", "doesn't stay", "doesn't stay"], "optB88-vdW": ["doesn't stay", "doesn't stay", "doesn't stay"], "HSE06-D3(BJ)": ["doesn't stay", "doesn't stay", "doesn't stay"], "ωB97M-V": ["doesn't stay", "doesn't stay", "doesn't stay"]}}, "log10_of_the_precursor's_uptake_on_Ru(0001)_over_that_on_AlN": {"without the inhibitor": {"r²SCAN+rVV10": [19.8, 16.8, 14.6], "rev-vdW-DF2": [20.4, 17.3, 15.1], "optB88-vdW": [16.9, 14.4, 12.6], "spread": [3.5, 2.9, 2.5]}}, "at_250_C": {"the inhibitor": "By r²SCAN+rVV10, on Ru(0001) the inhibitor stays unless it decomposes, and on AlN it doesn't stay. On Ru(0001) no rate is given for the layer's loss by heat or H₂. The film's own surface is like Ru(0001), so in this model further doses of the inhibitor would fare on the film as they do there.", "without the inhibitor": "By r²SCAN+rVV10, on Ru(0001) the precursor binds by 4.2 eV and stays, and is assumed to be taken up at every collision, which is an upper limit, as any barrier on its way in is left out. On Ru(0001) its bound state already has a bond far longer than in the gas, and so is partly reacted. On AlN the precursor is taken up by reacting (Ru(tmm)(CO)₃ → Ru(tmm)(CO)₂* + CO), at under 10^-10 s⁻¹. On AlN that reaction may have an easier way than the one that is given, so the rate may be too low. Its calculated uptake is at least tenfold faster on Ru(0001) by all 3 methods."}}, "run_times": {"about": "Measured hours of all the calculations that this pair draws on, most of which other records share. A card is a GPU.", "programs": ["dft", "dft", "PET-MAD-S 1.6.0", "dft-python", "simple-dftd3 1.7"], "r²SCAN+rVV10": {"core_hours": 1442.17, "card_hours": 0.46}, "rev-vdW-DF2": {"core_hours": 219.15}, "optB88-vdW": {"core_hours": 220.89}, "HSE06-D3(BJ)": {"core_hours": 0.76, "card_hours": 0.1}, "ωB97M-V": {"core_hours": 3.59, "card_hours": 0.17}, "searches, and other runs": {"core_hours": 492.49, "card_hours": 0.23}}}